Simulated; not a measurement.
{"formula": "Mn2Pd4InSb", "space_group": "R-3m", "property": "relaxed structure and formation energy", "method": {"name": "r²SCAN", "program": "dft", "known_error": "On magnetic metals in our tests, it missed measured formation enthalpies by 0.08 eV per atom and volumes by 2% on average. Its competing phases and elements may have used any of our builds. Put on one zero, their energies agreed within 0.13 meV per atom in nine of ten, but about one magnetic run in fifty ended in another state."}, "notes": ["A learned potential took the relaxation's first steps, and DFT finished it. No distortion of lower symmetry was looked for, except any that an order of spins or orbitals brings, so the crystal may be unstable against one.", "The values with spin–orbit coupling rest on a further run, with no atom moved and the spins started along c. All the others leave it out.", "The hull is built from a list of measured and predicted phases of these elements, in the same method. Most of those were relaxed by a learned potential and then loosely by DFT, which in a few left the potential's cell as it was.", "In our tests the cohesive energies of 22 transition metals missed by 0.4 eV per atom on average, and a compound carries its elements' errors in proportion.", "The states at the Fermi level are averaged over about 0.1 eV.", "A label such as Pd1 counts that element's sites, in the structure's order.", "Our list of phases has no other structure of this formula, so none was compared.", "The relaxed crystal is itself among the listed phases, one from the Materials Project.", "r²SCAN can give a metal moments that are too large, or that the real one lacks, and can choose the wrong order."], "values": {"formation_energy_eV_per_atom": -0.51, "energy_above_hull_meV_per_atom": 22, "cohesive_energy_eV_per_atom": 3.99, "band_gap_eV": 0.0, "states_at_fermi_level_per_eV_per_atom": 0.37, "unenhanced_sommerfeld_coefficient_mJ_per_K2_per_mol_of_atoms": 0.88, "density_g_per_cm3": 9.78, "volume_Å3_per_atom": 16.39, "magnetic_order": "ferromagnetic", "kind_of_order_is_decided_in_this_method": true, "net_moment_μB_per_formula_unit": 8.9, "formation_energy_with_spin_orbit_eV_per_atom": -0.505, "band_gap_with_spin_orbit_eV": 0.0, "states_at_fermi_level_with_spin_orbit_per_eV_per_atom": 0.37, "dimensions_of_bonding": 3, "is_polar": false, "nearest_neighbours_Å": {"Mn–Pd": 2.74, "Pd–Sb": 2.75, "Pd–In": 2.78}, "neighbours": {"Mn": "8 Pd at 2.74 to 2.81 Å, 3 In at 3.17 Å and 3 Sb at 3.23 Å", "Pd1": "3 Sb at 2.77 Å, 1 In at 2.79 Å, 4 Mn (3 at 2.79 and 1 at 2.81 Å) and 6 Pd (3 at 3.18 and 3 at 3.20 Å)", "Pd2": "4 Mn (1 at 2.74 and 3 at 2.75 Å), 1 Sb at 2.75 Å, 3 In at 2.78 Å and 6 Pd (3 at 3.20 and 3 at 3.22 Å)", "In": "8 Pd (6 at 2.78 and 2 at 2.79 Å) and 6 Mn at 3.17 Å", "Sb": "8 Pd (2 at 2.75 and 6 at 2.77 Å) and 6 Mn at 3.23 Å"}, "lowest_mixture_of_other_formulas": [{"formula": "MnPd", "space_group": "P4/mmm", "share_of_atoms": 0.429, "formation_energy_eV_per_atom": -0.544, "structure_is_from": "the Materials Project"}, {"formula": "Pd3InSb2", "space_group": "Cmcm", "share_of_atoms": 0.268, "formation_energy_eV_per_atom": -0.491, "structure_is_from": "Alexandria"}, {"formula": "Pd13In9", "space_group": "P-3m1", "share_of_atoms": 0.196, "formation_energy_eV_per_atom": -0.588, "structure_is_by_analogy": true}, {"formula": "MnPdSb", "space_group": "F-43m", "share_of_atoms": 0.107, "formation_energy_eV_per_atom": -0.478}], "energy_above_that_mixture_meV_per_atom": 22}, "structure": {"cell": {"a": 4.525, "c": 22.189}, "sites": [["Mn", "6c", 0, 0, 0.2524], ["Pd", "6c", 0, 0, 0.1257], ["Pd", "6c", 0, 0, 0.3759], ["In", "3a", 0, 0, 0], ["Sb", "3b", 0, 0, 0.5]], "relaxed_in": "r²SCAN", "before_relaxation": {"source": "a calculated one from the Materials Project", "space_group": "R-3m", "cell": {"a": 4.559, "c": 22.297}, "sites": [["Mn", "6c", 0, 0, 0.2514], ["Pd", "6c", 0, 0, 0.1251], ["Pd", "6c", 0, 0, 0.3754], ["In", "3a", 0, 0, 0], ["Sb", "3b", 0, 0, 0.5]]}}, "notes_on_the_results": {"notes": ["The formation energy is relative to antiferromagnetic δ-Mn (lower in r²SCAN than its usual form), fcc Pd (ferromagnetic in r²SCAN, unlike the real metal; the moments lower that metal by about 10 meV per Pd atom), tetragonal In and rhombohedral Sb."]}, "run_times": {"relaxation_and_ground_state": ["r²SCAN single point (8 atoms, 64 k-points, spin-polarised): 13 s on 4 vCPUs (Intel Xeon Platinum 8375C).", "r²SCAN single point (8 atoms, 864 k-points, spin-polarised): 11 s on 16 vCPUs (AMD EPYC).", "r²SCAN relaxation (8 atoms, 256 k-points, spin-polarised, 4 steps): 42 s on 4 vCPUs (Intel Xeon Platinum 8259CL).", "r²SCAN single point, 4 runs (spin-polarised, light settings): from 16 s (8 atoms, 256 k-points) to 30 s (16 atoms, 128 k-points) on 4 vCPUs (AMD EPYC), summing to 90 s.", "r²SCAN single point, 6 runs (spin-polarised): from 14 s (16 atoms, 128 k-points, light settings) to 56 s (16 atoms, 432 k-points) on 16 vCPUs (AMD EPYC), summing to 2.3 min.", "r²SCAN relaxation, 2 runs (spin-polarised, 5 steps): 15 s (8 atoms, 256 k-points) and 72 s (16 atoms, 432 k-points) on 16 vCPUs (AMD EPYC).", "r²SCAN single point with band energies (8 atoms, 864 k-points, bands at 180 k-points, spin-polarised): 47 s on 16 vCPUs (Intel Xeon).", "r²SCAN single point with density of states (8 atoms, 196 k-points, 1,568-point k-mesh for the density of states, spin-polarised): 10 s on 16 vCPUs (AMD EPYC).", "r²SCAN+SOC single point with density of states (8 atoms, 196 k-points, 1,568-point k-mesh for the density of states): 88 s on 16 vCPUs (AMD EPYC).", "Together these used 1.9 vCPU-hours."]}}